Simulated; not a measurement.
{"formula": "BaYPt", "space_group": "P4/nmm", "property": "plasma frequency and Fermi velocity", "method": {"name": "r²SCAN", "program": "The DFT code and BoltzTraP2 26.3.1", "known_error": "In our tests on 28 metals, its plasma frequencies missed the measured ones by 13% in the median and were mostly too high, most of all in the magnets Fe and FeSn, at 1.7 and 2.6 times the measured."}, "notes": ["BoltzTraP2 interpolated the bands from 1710 irreducible k-points. The sums over the Fermi surface are at 300 K, without spin–orbit coupling. The plasma frequency is Drude's, unscreened. All electrons are taken to have one mean free path λ, which isn't calculated. Correlations that make electrons heavier are left out.", "These are the figures of the magnetic order that is given, and can change much with that order."], "caution": "The crystal's structure or ground state is in some doubt; see the notes after the results.", "structure": {"origin_choice": 2, "cell": {"a": 5.028, "c": 7.461}, "sites": [["Ba", "2c", 0.25, 0.25, 0.3859], ["Y", "2a", 0.75, 0.25, 0], ["Pt", "2c", 0.25, 0.25, 0.8157]], "relaxed_in": "r²SCAN", "starting_structure": "a calculated one from the Alexandria database"}, "values": {"plasma_frequency_eV": 3.11, "rms_fermi_velocity_1e5_m_per_s": 3.21, "resistivity_times_mean_free_path_1e-16_ohm_m2": 17.2, "lowest_plasma_frequency_eV": 3.01, "highest_plasma_frequency_eV": 3.31, "resistivity_times_mean_free_path_along_best_axis_1e-16_ohm_m2": 14.9, "resistivity_times_mean_free_path_along_worst_axis_1e-16_ohm_m2": 18.6, "spin_polarisation_of_current_percent": 2}, "ground_state": {"method": "r²SCAN", "program": "dft", "energy_above_hull_meV_per_atom": 73, "magnetic_order": "ferromagnetic", "kind_of_order_is_decided_in_this_method": false}, "notes_on_the_results": {"notes": ["The plasma frequency is 3.01 eV in the ab plane and 3.31 along c, with a root mean square of 3.11.", "The resistivity times λ is 18.6 × 10⁻¹⁶ Ω m² in the ab plane and 14.9 along c, with a harmonic mean of 17.2.", "The mean plasma frequency is 2.22 eV for the majority spin and 2.18 eV for the minority spin, which add in squares. In these sums the two spins have 0.56 and 0.57 states per eV and atom, with root-mean-square velocities of 3.26 and 3.16 × 10⁵ m/s. With one relaxation time, the current's spin polarisation is 2%, in favour of the majority spin.", "The remaining notes are on the crystal's structure and ground state.", "The magnetic order is undecided, since the lowest states are too close to rank with confidence. DFT often gives a metal weak moments that the real one lacks, so this one's may not be real."]}, "run_times": {"this_property": ["r²SCAN single point with band energies, 10 runs (6 atoms, 490 k-points, spin-polarised): from 13 s (bands at 126 k-points) to 40 s (bands at 855 k-points) on 16 vCPUs (AMD EPYC), summing to 3.5 min.", "BoltzTraP2, band interpolation and Boltzmann transport, 5 runs (6 atoms): from 4 s (10 bands, 50 irreducible k-points) to 44 s (11 bands, 1,710 irreducible k-points) on 4 vCPUs (AMD EPYC), summing to 69 s.", "Together these used 61 vCPU-minutes."]}}